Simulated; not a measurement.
{"formula": "SrAgGa", "space_group": "C2/m", "property": "orbital make-up of the electronic states", "method": {"name": "r²SCAN, with Löwdin's projections of the states", "program": "our DFT code", "known_error": "In our tests on 61 crystals, our DFT code and VASP agreed within 0.05 eV on a centre and 1 point on a share nine times in ten, but another choice of orbitals often changes a share by 10 to 60% of itself, and typically moves a centre by 0.1 eV, or by 0.3 for an early metal's d and 0.7 for a metal's p."}, "notes": ["Our DFT code projects the states on free atoms' orbitals, made orthogonal by Löwdin's method, and our own script averages over energy, so counts and shares are approximate.", "A shell's centre is the mean energy of the middle 80% of its filled states, over all its element's atoms, and its marks are the means around their 10% and 90% points. Its count includes its share of the bonds, so a formally empty shell has one too.", "Energies are from the Fermi level, and states are counted down to −12 eV, or −17 for Ga 4s and Ga 4p. A shell may have gaps between its marks, so its centre is a mean and needn't be a level. Weight in a distant band can pull a mark far out, and the centre too.", "Densities of states are of both spins, and are converged to about 5%, except beside narrow peaks and in dips. Those at the Fermi level are averaged over about 0.1 eV, so beside a steep edge they take in its tail.", "The rest of the states lies in shells that aren't named, such as most elements' outer s, or in no orbital, as between the atoms. Most metals' empty p shells aren't projected on, so their neighbours' counts and shares take in part of that weight.", "The empty d shell of Sr is projected on for the shares, and not for the counts.", "The d shell of Sr is wide enough to take in part of the neighbours' states, so its weight at the Fermi level can be too high."], "values": {"filled_shells": {"Ag 4d": {"electrons_per_atom": 9.8, "centre_eV": -4.91, "lower_mark_eV": -5.4, "upper_mark_eV": -4.3}, "Ga 4s": {"electrons_per_atom": 1.4, "centre_eV": -6.08, "lower_mark_eV": -7.8, "upper_mark_eV": -2.0}, "Ga 4p": {"electrons_per_atom": 2.8, "centre_eV": -1.88, "lower_mark_eV": -5.3, "upper_mark_eV": -0.3}}, "states_at_the_fermi_level_per_eV_per_atom": 0.38, "mean_states_per_eV_per_atom_in_ranges_from_the_fermi_level": {"−1.5 to 0 eV": 0.48, "−0.3 to 0 eV": 0.4, "0 to 0.3 eV": 0.41, "0 to 1.5 eV": 0.41}, "shares_at_the_fermi_level_percent": {"Ga 4p": 42, "Sr 4d": 38, "Ag 4d": 3, "Ga 4s": 3, "the rest": 15}, "states_at_the_fermi_level_per_eV_per_atom_of_its_element": {"Sr 4d": 0.43, "Ag 4d": 0.036, "Ga 4s": 0.03, "Ga 4p": 0.48}}, "structure": {"cell": {"a": 10.885, "b": 4.817, "c": 7.773, "beta": 133.24}, "sites": [["Sr", "4i", 0.2421, 0, 0.195], ["Ag", "4i", 0.4326, 0, 0.7536], ["Ga", "4i", 0.0501, 0, 0.3934]], "relaxed_in": "r²SCAN", "starting_structure": "a calculated one from the Alexandria database"}, "ground_state": {"method": "r²SCAN", "program": "our DFT code", "energy_above_hull_meV_per_atom": 43, "magnetic_order": "none"}, "notes_on_the_results": {"notes": ["Within 1.5 eV of the Fermi level the density of states, per eV and atom and averaged over about 0.1 eV, is highest (0.68) at −0.55 eV. It stays above half of that from −1.38 to +1.23 eV. Within 1.5 eV of the Fermi level it is lowest (0.24) at +1.45 eV."]}, "run_times": {"this_property": ["Our DFT code, r²SCAN single point with density of states, 2 runs (6 atoms, 9×9×9 k-mesh, 16×16×16 k-mesh for the density of states): 32 to 64 s each on 16 vCPUs.", "Of these, the runs added for the analysis of the shells (methods run: r²SCAN) used 8.5 vCPU-minutes.", "Of these, the runs added for the analysis of the Fermi level (methods run: r²SCAN) used 17 vCPU-minutes.", "A calculation may also rest on runs that weren't added for it."]}}